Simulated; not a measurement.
{"formula": "CaMoSbO6", "space_group": "C2/c", "property": "magnetic ordering temperature, exchange couplings and magnons", "method": {"name": "r²SCAN+U (U = 2.7 eV on Mo) fit to collinear orders' energies, with a classical Monte Carlo", "program": "The DFT code and UppASD 6.0.2", "known_error": "On oxides and fluorides with a U it was mostly too low, and came within a quarter of the measured ordering temperature for 7 of 9 in our first test but only 1 of 11 in a second, where it gave 0.1 to 2 times the measured one, and it was far too high for a ferromagnetic iodide."}, "notes": ["These values belong to the calculated collinear order, which may well not be the real one, and another order would have others.", "The couplings are from the energies of collinear orders, with the relaxed crystal held. 19 runs were made, in cells of up to 72 atoms. The k-meshes have 12 to 24 points.", "The Curie–Weiss temperature is much rougher than an ordering temperature, and can have the wrong sign where couplings compete.", "A coupling's neighbours are the number of such pairs that an atom of its first site has, on average.", "With the same couplings, quantum spins S would have mean-field and Curie–Weiss temperatures (S + 1)/S times as large as these classical ones.", "With a U the couplings and magnons may still be too strong. Classical spins order too low, which can hide that in the temperature.", "The values leave out spin–orbit coupling.", "The remaining notes are on the crystal's structure and ground state.", "The gap in r²SCAN+U may be too narrow, but a U on Mo or W can also open a gap in a crystal that is really a metal.", "r²SCAN+U can choose the wrong magnetic order, or give one to a crystal that really has none.", "A U can give moments to a compound with one d electron that really has none, as it does the metal SrVO₃, and VO₂, whose ions really pair.", "With a U, an order of the d orbitals can distort a crystal far more than it really does."], "caution": "Some of these results are doubtful; see the notes after them.", "values": {"neel_temperature_K": null, "mean_field_temperature_K": null, "curie_weiss_temperature_K": -5.4, "model_keeps_the_order": null, "magnon_bandwidth_meV": null, "mean_spins_with_what_they_induce_μB": {"Mo": 1.0}, "chief_couplings": [{"pair": "Mo–Mo", "distance_Å": 5.16, "neighbours": 2, "spins": "parallel", "J_meV": 0.04}, {"pair": "Mo–Mo", "distance_Å": 5.34, "neighbours": 4, "spins": "opposed", "J_meV": -0.42}, {"pair": "Mo–Mo", "distance_Å": 5.78, "neighbours": 2, "spins": "parallel", "J_meV": -0.01}, {"pair": "Mo–Mo", "distance_Å": 5.82, "neighbours": 2, "spins": "opposed", "J_meV": 0.04}, {"pair": "Mo–Mo", "distance_Å": 5.88, "neighbours": 2, "spins": "parallel", "J_meV": 0.05}, {"pair": "Mo–Mo", "distance_Å": 7.71, "neighbours": 2, "spins": "opposed", "J_meV": 0.01}]}, "structure": {"cell": {"a": 5.164, "b": 9.353, "c": 9.93, "beta": 91.25}, "sites": [["Ca", "4a", 0, 0, 0], ["Mo", "4e", 0, 0.3372, 0.25], ["Sb", "4e", 0, 0.6599, 0.25], ["O", "8f", 0.1274, 0.4955, 0.1408], ["O", "8f", 0.1843, 0.1799, 0.141], ["O", "8f", 0.1903, 0.1902, 0.6434]], "relaxed_in": "r²SCAN+U (U = 2.7 eV on Mo)", "starting_structure": "a calculated one from the Alexandria database"}, "ground_state": {"method": "r²SCAN+U", "program": "dft", "energy_above_hull_meV_per_atom": 101, "magnetic_order": "antiferromagnetic"}, "notes_on_the_results": {"notes": ["They are fitted to E = −Σ J e·e over pairs of unit vectors, so a positive J favours parallel spins. There are 7 couplings, out to 8.0 Å, which take in those of longer bonds. Of the couplings, 1 is too small to tell from none, and taken as none. The fit has no separate term for one bond within that reach, at 7.86 Å, so its coupling is either missing or taken in by others. The fit misses the energies by 0.02 meV per spin, where those energies span 1.8 meV per spin.", "All of one atom's couplings add up to: Mo +1.71 meV. In such a sum each counts as positive where it favours this order. In the model, parallel spins lie 1.5 meV per spin above this order, with the structure held.", "Cooled in UppASD, the model ends in another collinear order, 0.04 meV per spin below this order. That gain is 4.0% of the cooled state's energy. In that state the Mo–Mo pairs at 5.82 Å that are opposed in this order have a mean cosine of +1.00, and the Mo–Mo pairs at 5.88 Å that are parallel in this order have a mean cosine of −1.00. The gain is under twice what the fit misses its own energies by, so it doesn't show which state is really lower.", "In a classical Monte Carlo (UppASD) the cooled state orders at 3.8 K, against 6.9 K in mean field. Since that state isn't the collinear order that was calculated, neither of its temperatures is given as a value. In one direction its order has next to no stiffness, since its layers or chains are hardly coupled or since couplings cancel, and a lone layer or chain of such spins never quite orders. So the Monte Carlo's figure is only an estimate: the temperature at which the order spreads across the finite sample that was simulated, or across one of its layers. Whether and where the real crystal orders would depend on its anisotropy and on quantum fluctuations, which are left out.", "The remaining notes are on the crystal's structure and ground state.", "The crystal's relaxation began in space group P-31c with 18 atoms in the primitive cell, and didn't keep that symmetry."]}, "run_times": {"this_property": ["r²SCAN+U single point, 19 runs (spin-polarised): from 13 s (36 atoms, 24 k-points) to 45 s (72 atoms, 18 k-points) on 16 vCPUs (AMD EPYC), summing to 9.8 min.", "UppASD, classical Heisenberg Monte Carlo temperature scan with the model's ground state (4 spins and 28 couplings per cell, supercells of some thousands of spins): 43 s on 16 vCPUs (AMD EPYC).", "Together these used 2.8 vCPU-hours."]}}